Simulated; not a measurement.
{"formula": "C11H11CaNO7", "space_group": "P-1", "property": "electric field gradients and quadrupole couplings", "method": {"name": "r²SCAN+rVV10", "program": "dft", "known_error": "In our tests on 74 crystals, 83 quadrupole couplings of various elements lay typically 10% from the measured ones, and within 25% four times in five, though small ones can be far off."}, "notes": ["The gradients are for atoms at rest. Vzz is the tensor's principal value of largest size. A coupling is the size of eQVzz/h, for the isotope's tabulated quadrupole moment Q (Stone, IAEA, INDC(NDS)-0833, 2021). A site's number counts its element's sites in the structure's order.", "Our tests had no ²H, and no ¹⁴N in a molecule. Where water or a CH₃, NH₃ or NH₄ group turns, a measured coupling is an average, and can be far smaller.", "The remaining notes are on the crystal's structure and ground state.", "The gap in r²SCAN+rVV10 is typically 20 to 30% too narrow, by our tests."], "caution": "The crystal's structure or ground state is in some doubt; see the notes after the results.", "values": {"sites": {"Ca": {"Vzz_1e21_V_per_m2": 1.44, "asymmetry": 0.58, "isotope": "43Ca", "quadrupole_coupling_size_MHz": 1.42, "highest_NQR_line_MHz": 0.293}, "C1": {"Vzz_1e21_V_per_m2": 3.54, "asymmetry": 0.62}, "C2": {"Vzz_1e21_V_per_m2": 3.67, "asymmetry": 0.35}, "C3": {"Vzz_1e21_V_per_m2": 3.33, "asymmetry": 0.15}, "C4": {"Vzz_1e21_V_per_m2": 3.28, "asymmetry": 0.15}, "C5": {"Vzz_1e21_V_per_m2": -3.13, "asymmetry": 0.01}, "C6": {"Vzz_1e21_V_per_m2": 1.67, "asymmetry": 0.56}, "C7": {"Vzz_1e21_V_per_m2": 2.3, "asymmetry": 0.03}, "C8": {"Vzz_1e21_V_per_m2": -3.3, "asymmetry": 0.11}, "C9": {"Vzz_1e21_V_per_m2": 3.64, "asymmetry": 0.38}, "C10": {"Vzz_1e21_V_per_m2": 2.6, "asymmetry": 0.23}, "C11": {"Vzz_1e21_V_per_m2": 1.74, "asymmetry": 0.43}, "O1": {"Vzz_1e21_V_per_m2": -13.2, "asymmetry": 0.61, "isotope": "17O", "quadrupole_coupling_size_MHz": 8.14, "highest_NQR_line_MHz": 2.3}, "O2": {"Vzz_1e21_V_per_m2": -11.1, "asymmetry": 0.72, "isotope": "17O", "quadrupole_coupling_size_MHz": 6.9, "highest_NQR_line_MHz": 1.91}, "O3": {"Vzz_1e21_V_per_m2": -12.1, "asymmetry": 0.72, "isotope": "17O", "quadrupole_coupling_size_MHz": 7.49, "highest_NQR_line_MHz": 2.07}, "O4": {"Vzz_1e21_V_per_m2": 14.2, "asymmetry": 0.67, "isotope": "17O", "quadrupole_coupling_size_MHz": 8.78, "highest_NQR_line_MHz": 2.45}, "O5": {"Vzz_1e21_V_per_m2": 13.8, "asymmetry": 0.72, "isotope": "17O", "quadrupole_coupling_size_MHz": 8.57, "highest_NQR_line_MHz": 2.38}, "O6": {"Vzz_1e21_V_per_m2": -11.9, "asymmetry": 0.79, "isotope": "17O", "quadrupole_coupling_size_MHz": 7.35, "highest_NQR_line_MHz": 2.01}, "O7": {"Vzz_1e21_V_per_m2": -13.4, "asymmetry": 0.5, "isotope": "17O", "quadrupole_coupling_size_MHz": 8.32, "highest_NQR_line_MHz": 2.39}, "N": {"Vzz_1e21_V_per_m2": -7.12, "asymmetry": 0.1, "Vzz_axis": "at 90° to its shortest bond (to C)", "isotope": "14N", "quadrupole_coupling_size_MHz": 3.52, "highest_NQR_line_MHz": 2.73}, "H1": {"Vzz_1e21_V_per_m2": 2.47, "asymmetry": 0.1, "isotope": "2H", "quadrupole_coupling_size_MHz": 0.171, "highest_NQR_line_MHz": 0.132}, "H2": {"Vzz_1e21_V_per_m2": 2.23, "asymmetry": 0.24, "isotope": "2H", "quadrupole_coupling_size_MHz": 0.154, "highest_NQR_line_MHz": 0.125}, "H3": {"Vzz_1e21_V_per_m2": 2.89, "asymmetry": 0.17, "isotope": "2H", "quadrupole_coupling_size_MHz": 0.2, "highest_NQR_line_MHz": 0.158}, "H4": {"Vzz_1e21_V_per_m2": 2.69, "asymmetry": 0.09, "isotope": "2H", "quadrupole_coupling_size_MHz": 0.186, "highest_NQR_line_MHz": 0.144}, "H5": {"Vzz_1e21_V_per_m2": 2.77, "asymmetry": 0.06, "isotope": "2H", "quadrupole_coupling_size_MHz": 0.191, "highest_NQR_line_MHz": 0.146}, "H6": {"Vzz_1e21_V_per_m2": 2.67, "asymmetry": 0.07, "isotope": "2H", "quadrupole_coupling_size_MHz": 0.185, "highest_NQR_line_MHz": 0.142}, "H7": {"Vzz_1e21_V_per_m2": 2.9, "asymmetry": 0.07, "isotope": "2H", "quadrupole_coupling_size_MHz": 0.2, "highest_NQR_line_MHz": 0.154}, "H8": {"Vzz_1e21_V_per_m2": 2.74, "asymmetry": 0.07, "isotope": "2H", "quadrupole_coupling_size_MHz": 0.189, "highest_NQR_line_MHz": 0.145}, "H9": {"Vzz_1e21_V_per_m2": 2.72, "asymmetry": 0.07, "isotope": "2H", "quadrupole_coupling_size_MHz": 0.188, "highest_NQR_line_MHz": 0.144}, "H10": {"Vzz_1e21_V_per_m2": 2.71, "asymmetry": 0.07, "isotope": "2H", "quadrupole_coupling_size_MHz": 0.188, "highest_NQR_line_MHz": 0.144}, "H11": {"Vzz_1e21_V_per_m2": 2.77, "asymmetry": 0.06, "isotope": "2H", "quadrupole_coupling_size_MHz": 0.191, "highest_NQR_line_MHz": 0.146}}}, "structure": {"cell": {"a": 8.203, "b": 8.704, "c": 9.657, "alpha": 65.47, "beta": 78.49, "gamma": 74.1}, "sites": [["Ca", "2i", 0.1707, 0.1378, 0.4666], ["C", "2i", 0.0413, 0.7126, 0.8484], ["C", "2i", 0.1754, 0.7391, 0.4435], ["C", "2i", 0.2628, 0.6198, 0.0159], ["C", "2i", 0.2526, 0.4487, 0.8692], ["C", "2i", 0.3316, 0.0206, 0.9735], ["C", "2i", 0.344, 0.618, 0.469], ["C", "2i", 0.366, 0.0299, 0.1045], ["C", "2i", 0.371, 0.4558, 0.4581], ["C", "2i", 0.4394, 0.9629, 0.7322], ["C", "2i", 0.4737, 0.6599, 0.5112], ["C", "2i", 0.4684, 0.9875, 0.8683], ["O", "2i", 0.0388, 0.2984, 0.2427], ["O", "2i", 0.0575, 0.6909, 0.4137], ["O", "2i", 0.1466, 0.8822, 0.4573], ["O", "2i", 0.1676, 0.0463, 0.9507], ["O", "2i", 0.2467, 0.4112, 0.4182], ["O", "2i", 0.2855, 0.0049, 0.6992], ["O", "2i", 0.4366, 0.0994, 0.3411], ["N", "2i", 0.1788, 0.5988, 0.908], ["H", "2i", -0.0004, 0.1812, 0.1106], ["H", "2i", 0.1453, 0.5113, 0.4095], ["H", "2i", 0.172, 0.0432, 0.8484], ["H", "2i", 0.1878, 0.7286, 0.045], ["H", "2i", 0.1686, 0.4372, 0.8016], ["H", "2i", 0.2749, 0.5022, 0.1196], ["H", "2i", 0.2619, 0.0553, 0.1859], ["H", "2i", 0.2696, 0.3342, 0.9745], ["H", "2i", 0.3897, 0.644, -0.0346], ["H", "2i", 0.3772, 0.46, 0.804], ["H", "2i", 0.4527, 0.7821, 0.5238]], "relaxed_in": "r²SCAN+rVV10", "starting_structure": "a measured one from the Crystallography Open Database"}, "ground_state": {"method": "r²SCAN+rVV10", "program": "dft", "energy_above_hull_meV_per_atom": 165, "magnetic_order": "none"}, "notes_on_the_results": {"notes": ["By Löwdin's projections, N's p orbital along the axis of Vzz holds 1.52 electrons, and the two across it 1.18 each on average. These counts move charge from anions to cations, so they compare only between sites with like neighbours, and to about 0.03 electron. In our tests such counts followed large changes of a gradient, but not always those of about 10%.", "The remaining notes are on the crystal's structure and ground state.", "Its volume ends 8% smaller than in the measured structure from which it began."]}, "run_times": {"this_property": ["r²SCAN+rVV10 single point with electric field gradients (62 atoms, 80 k-points): 31 s on 16 vCPUs (AMD EPYC).", "r²SCAN+rVV10 single point (62 atoms, 80 k-points): 48 s on 16 vCPUs (AMD EPYC).", "Together these used 21 vCPU-minutes."]}}